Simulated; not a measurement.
{"formula": "GeSe", "space_group": "R-3m", "property": "orbital make-up of the electronic states", "method": {"name": "r²SCAN+rVV10, with Löwdin's projections of the states", "program": "our DFT code", "known_error": "In our tests on 61 crystals, our DFT code and VASP agreed within 0.05 eV on a centre and 1 point on a share nine times in ten, but another choice of orbitals often changes a share by 10 to 60% of itself, and typically moves a centre by 0.1 eV, or by 0.3 for an early metal's d and 0.7 for a metal's p."}, "notes": ["Our DFT code projects the states on free atoms' orbitals, made orthogonal by Löwdin's method, and our own script averages over energy, so counts and shares are approximate.", "A shell's centre is the mean energy of the middle 80% of its filled states, over all its element's atoms, and its marks are the means around their 10% and 90% points. Its count includes its share of the bonds, so a formally empty shell has one too.", "Energies are from the valence-band top, and states are counted down to −17 eV. A shell may have gaps between its marks, so its centre is a mean and needn't be a level. Weight in a distant band can pull a mark far out, and the centre too.", "The shares of the highest filled and the lowest empty state are means over any states that are degenerate with them. Those within 0.3 eV can differ, since a flatter band nearby can outweigh that state.", "The rest of the states lies in shells that aren't named, such as most elements' outer s, or in no orbital, as between the atoms.", "These states are calculated without spin–orbit coupling, which would split Se 4p."], "caution": "The crystal's structure or ground state is in some doubt; see the notes after the results.", "structure": {"cell": {"a": 3.757, "c": 23.292}, "sites": [["Ge", "6c", 0, 0, 0.1252], ["Se", "6c", 0, 0, 0.4012]], "relaxed_in": "r²SCAN+rVV10", "starting_structure": "a calculated one from the Alexandria database"}, "values": {"filled_shells": {"Ge 4s": {"electrons_per_atom": 1.6, "centre_eV": -8.63, "lower_mark_eV": -13.2, "upper_mark_eV": -2.4}, "Ge 4p": {"electrons_per_atom": 2.2, "centre_eV": null, "lower_mark_eV": null, "upper_mark_eV": -2.5}, "Se 4p": {"electrons_per_atom": 4.3, "centre_eV": -4.2, "lower_mark_eV": -7.9, "upper_mark_eV": -2.1}}, "shares_within_0.3_eV_of_the_valence_band_top_percent": {"Se 4p": 56, "Ge 4s": 27, "Ge 4p": 12, "the rest": 5}, "shares_within_0.3_eV_of_the_conduction_band_bottom_percent": {"Ge 4p": 42, "Se 4p": 27, "Ge 4s": 19, "the rest": 12}, "shares_of_the_highest_filled_state_percent": {"Se 4p": 61, "Ge 4s": 27, "Ge 4p": 4, "the rest": 7}, "shares_of_the_lowest_empty_state_percent": {"Ge 4p": 44, "Se 4p": 24, "Ge 4s": 18, "the rest": 14}}, "ground_state": {"method": "r²SCAN+rVV10", "program": "our DFT code", "energy_above_hull_meV_per_atom": 0, "magnetic_order": "none"}, "notes_on_the_results": {"notes": ["Part of Ge 4p lies far down, among the s bands, which pull its lower mark down to −13.4 eV, and can pull its centre too, which comes out at −5.55 eV, so neither is given as a value.", "The remaining notes are on the crystal's structure and ground state.", "In r²SCAN+rVV10, a gap as narrow as this crystal's is often half the real one, or less."]}, "run_times": {"this_property": ["Our DFT code, r²SCAN+rVV10 single point with density of states (4 atoms, 9×9×9 k-mesh, 17×17×17 k-mesh for the density of states): 9 s on 16 vCPUs (AMD EPYC)."]}}